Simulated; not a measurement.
{"formula": "Sc5Co4Ir", "space_group": "P4/mmm", "property": "relaxed structure and formation energy", "method": {"name": "r²SCAN", "program": "dft", "known_error": "On magnetic metals in our tests, it missed measured formation enthalpies by 0.08 eV per atom and volumes by 2% on average. Its competing phases and elements may have used any of our builds. Put on one zero, their energies agreed within 0.13 meV per atom in nine of ten, but about one magnetic run in fifty ended in another state."}, "notes": ["A learned potential took the relaxation's first steps, and DFT finished it. No distortion of lower symmetry was looked for, except any that an order of spins or orbitals brings, so the crystal may be unstable against one.", "The values with spin–orbit coupling rest on a further run, with no atom moved and the spins started along c. All the others leave it out.", "The hull is built from a list of measured and predicted phases of these elements, in the same method. Most of those were relaxed by a learned potential and then loosely by DFT, which in a few left the potential's cell as it was.", "In our tests the cohesive energies of 22 transition metals missed by 0.4 eV per atom on average, and a compound carries its elements' errors in proportion.", "The states at the Fermi level are averaged over about 0.1 eV.", "A label such as Sc1 counts that element's sites, in the structure's order.", "The formation energy is relative to hcp Sc (ferromagnetic in r²SCAN, unlike the real metal; the moments lower that metal by about 40 meV per Sc atom), ferromagnetic fcc Co (lower in r²SCAN than its usual form) and fcc Ir.", "Our list of phases has no other structure of this formula, so none was compared.", "r²SCAN puts the magnetic metals Cr, Fe and Co too low in energy beside many of their compounds, so one that has been made can seem unstable, most of all where that element is among its competing phases. In our tests, the formation energies of CoSb, Co₂P, Zr₂Co, HfCo₂, FeGe, FeSi and Cr₃Si lay about 0.1 to 0.2 eV per atom above measured ones, but those of Pt's alloys with Cr or Fe (CrPt₃, FePt, FePt₃ and Fe₃Pt) lay about as far below.", "r²SCAN can give a metal moments that are too large, or that the real one lacks, and can choose the wrong order."], "caution": "Some of these results are doubtful; see the notes after them.", "values": {"formation_energy_eV_per_atom": -0.468, "energy_above_hull_meV_per_atom": 15, "cohesive_energy_eV_per_atom": 5.08, "band_gap_eV": 0.0, "states_at_fermi_level_per_eV_per_atom": 0.25, "unenhanced_sommerfeld_coefficient_mJ_per_K2_per_mol_of_atoms": 0.59, "density_g_per_cm3": 6.91, "volume_Å3_per_atom": 15.7, "magnetic_order": "antiferromagnetic", "kind_of_order_is_decided_in_this_method": true, "net_moment_μB_per_formula_unit": 0.0, "formation_energy_with_spin_orbit_eV_per_atom": -0.464, "band_gap_with_spin_orbit_eV": 0.0, "states_at_fermi_level_with_spin_orbit_per_eV_per_atom": 0.25, "dimensions_of_bonding": 3, "is_polar": false, "nearest_neighbours_Å": {"Sc–Co": 2.72, "Sc–Ir": 2.77}, "neighbours": {"Sc1": "8 Co at 2.72 Å and 6 Sc (2 at 3.09 and 4 at 3.17 Å)", "Sc2": "8 Co at 2.72 Å and 6 Sc (2 at 3.09 and 4 at 3.17 Å)", "Sc3": "4 Co at 2.73 Å, 4 Ir at 2.77 Å and 6 Sc (1 at 3.09, 4 at 3.17 and 1 at 3.25 Å)", "Co1": "8 Sc at 2.72 Å and 6 Co (2 at 3.08 and 4 at 3.17 Å)", "Co2": "8 Sc (4 at 2.72 and 4 at 2.73 Å), 5 Co (1 at 3.08 and 4 at 3.17 Å) and 1 Ir at 3.18 Å", "Ir": "8 Sc at 2.77 Å, 4 Ir at 3.17 Å and 2 Co at 3.18 Å"}, "lowest_mixture_of_other_formulas": [{"formula": "ScCo", "space_group": "Pm-3m", "share_of_atoms": 0.6, "formation_energy_eV_per_atom": -0.295, "structure_is_from": "the Materials Project"}, {"formula": "Sc2CoIr", "space_group": "Fm-3m", "share_of_atoms": 0.4, "formation_energy_eV_per_atom": -0.763, "structure_is_from": "the Materials Project"}], "energy_above_that_mixture_meV_per_atom": 15}, "structure": {"cell": {"a": 3.171, "c": 15.606}, "sites": [["Sc", "1a", 0, 0, 0], ["Sc", "2g", 0, 0, 0.1978], ["Sc", "2g", 0, 0, 0.3957], ["Co", "2h", 0.5, 0.5, 0.0987], ["Co", "2h", 0.5, 0.5, 0.2963], ["Ir", "1d", 0.5, 0.5, 0.5]], "relaxed_in": "r²SCAN", "before_relaxation": {"source": "a calculated one from the Alexandria database", "space_group": "P4/mmm", "cell": {"a": 3.142, "c": 15.766}, "sites": [["Sc", "1a", 0, 0, 0], ["Sc", "2g", 0, 0, 0.197], ["Sc", "2g", 0, 0, 0.3938], ["Co", "2h", 0.5, 0.5, 0.0986], ["Co", "2h", 0.5, 0.5, 0.2957], ["Ir", "1d", 0.5, 0.5, 0.5]]}}, "notes_on_the_results": {"notes": ["Against the structure on which the magnetic orders were first compared, the lowest one's relaxation strains the crystal by up to 1.6%.", "Its electrons could fill whole bands, but these overlap the next by at least 0.77 eV."]}, "run_times": {"relaxation_and_ground_state": ["The learned potential PET-OMat, first guess at the structure, which DFT may not use (10 atoms): 6 s on 4 vCPUs (AMD EPYC).", "r²SCAN single point, 2 runs (10 atoms, spin-polarised): 18 s (50 k-points) and 52 s (324 k-points, light settings) on 4 vCPUs (AMD EPYC).", "r²SCAN single point, 4 runs (20 atoms, spin-polarised, light settings): from 40 s to 2.9 min (both of those: 196 k-points) on 16 vCPUs (AMD EPYC), summing to 8.3 min.", "r²SCAN relaxation, 11 runs (spin-polarised): from 15 s (10 atoms, 288 k-points, 5 steps) to 64 s (20 atoms, 288 k-points, 4 steps) on 16 vCPUs (AMD EPYC), summing to 5.4 min.", "r²SCAN single point, 10 runs (10 atoms, light settings): from 11 s (324 k-points) to 35 s (324 k-points, spin-polarised) on 4 vCPUs (AMD EPYC), summing to 4.0 min.", "r²SCAN single point, 21 runs (spin-polarised): from 9 s (10 atoms, 576 k-points) to 1.9 min (40 atoms, 128 k-points, light settings) on 16 vCPUs, summing to 8.9 min.", "r²SCAN single point with band energies, 4 runs (20 atoms, 288 k-points, spin-polarised): from 38 s (bands at 20 k-points) to 82 s (bands at 287 k-points) on 16 vCPUs (AMD EPYC), summing to 3.4 min.", "r²SCAN single point with density of states (20 atoms, 81 k-points, 648-point k-mesh for the density of states, spin-polarised): 28 s on 16 vCPUs (AMD EPYC).", "r²SCAN+SOC single point with density of states (20 atoms, 81 k-points, 648-point k-mesh for the density of states): 1.7 min on 16 vCPUs (AMD EPYC).", "Together these used 7.9 vCPU-hours."]}}